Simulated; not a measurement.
{"formula": "KGd(CO3)F2", "space_group": "Fddd", "property": "phonon spectrum", "method": {"name": "harmonic phonons by finite displacements in r²SCAN", "program": "Our DFT code for the forces and phonopy 4.13 for the interpolation, with our own scripts for the force constants and sums", "known_error": "In our tests of r²SCAN, 11 of 136 crystals with a measured structure had an imaginary mode, and in 7 crystals whose lowest mode was at 20i to 73i cm⁻¹, VASP's lay within 9 cm⁻¹ of it."}, "notes": ["The LO–TO splitting is from Born charges and ε∞ found by perturbation theory in our DFT code with PBEsol, on the crystal as relaxed in PBEsol, so the longitudinal modes and the highest frequency are less sure than the rest.", "The optical frequencies at Γ are without the shift of the longitudinal modes.", "The zone's boundary is listed only where a wave doubles the cell.", "A negative frequency is an imaginary one.", "Wavevectors q are in the reciprocal axes of the conventional cell. After ≡ comes the shortest equivalent one.", "The remaining notes are on the crystal's structure and ground state.", "The gap in r²SCAN is typically 20 to 30% too narrow, by our tests.", "r²SCAN can choose the wrong magnetic order, or give one to a crystal that really has none."], "caution": "Some of these results are doubtful; see the notes after them.", "structure": {"origin_choice": 2, "cell": {"a": 6.992, "b": 11.133, "c": 21.879}, "sites": [["K", "16g", 0.125, 0.125, 0.0428], ["Gd", "16f", 0.125, 0.4423, 0.125], ["C", "16g", 0.125, 0.125, 0.503], ["O", "16g", 0.125, 0.125, 0.5625], ["O", "32h", 0.035, 0.3755, 0.0255], ["F", "32h", 0.0605, 0.0197, 0.8909]], "relaxed_in": "r²SCAN", "starting_structure": "a measured one from the Crystallography Open Database"}, "values": {"has_imaginary_modes": null, "highest_frequency_cm-1": 1528, "optical_frequencies_at_gamma_cm-1": [12, 47, 52, 63, 79, 82, 86, 94, 94, 106, 109, 112, 122, 122, 123, 127, 129, 136, 141, 153, 153, 153, 154, 159, 160, 168, 169, 169, 177, 179, 188, 189, 189, 201, 202, 203, 207, 214, 219, 220, 220, 221, 225, 233, 244, 245, 264, 265, 267, 268, 269, 283, 292, 292, 295, 296, 311, 312, 319, 321, 325, 329, 329, 381, 389, 425, 430, 433, 434, 690, 693, 693, 694, 694, 696, 697, 699, 847, 847, 860, 860, 1087, 1092, 1092, 1097, 1370, 1384, 1389, 1447, 1457, 1466, 1477, 1508], "highest_longitudinal_frequency_at_gamma_cm-1": 1528, "frequencies_at_zone_boundary_cm-1": {"q = (0, 0, 1)": [22, 22, 36, 36, 60, 60, 74, 74, 79, 79, 88, 88, 109, 109, 115, 115, 120, 120, 126, 126, 148, 148, 150, 150, 155, 155, 162, 162, 171, 171, 177, 177, 187, 187, 188, 188, 194, 194, 208, 208, 211, 211, 220, 220, 227, 227, 246, 246, 255, 255, 265, 265, 276, 276, 291, 291, 301, 301, 320, 320, 322, 322, 322, 322, 330, 330, 390, 390, 428, 428, 434, 434, 690, 690, 694, 694, 696, 696, 698, 698, 847, 847, 860, 860, 1089, 1089, 1095, 1095, 1377, 1377, 1450, 1450, 1473, 1473, 1505, 1505], "q = (0, 1, 0)": [29, 29, 63, 63, 72, 72, 78, 78, 90, 90, 91, 91, 99, 99, 107, 107, 112, 112, 119, 119, 140, 140, 144, 144, 157, 157, 160, 160, 168, 168, 177, 177, 184, 184, 189, 189, 208, 208, 210, 210, 214, 214, 220, 220, 228, 228, 234, 234, 245, 245, 250, 250, 269, 269, 283, 283, 312, 312, 322, 322, 329, 329, 336, 336, 348, 348, 386, 386, 423, 423, 433, 433, 690, 690, 694, 694, 694, 694, 699, 699, 857, 857, 860, 860, 1089, 1089, 1094, 1094, 1377, 1377, 1414, 1414, 1458, 1458, 1491, 1491], "q = (1, 0, 0) ≡ (0, 1, 1)": [32, 32, 68, 68, 73, 73, 77, 77, 90, 90, 94, 94, 101, 101, 102, 102, 110, 110, 123, 123, 144, 144, 149, 149, 154, 154, 160, 160, 164, 164, 168, 168, 186, 186, 191, 191, 206, 206, 211, 211, 219, 219, 221, 221, 222, 222, 232, 232, 234, 234, 262, 262, 273, 273, 280, 280, 311, 311, 322, 322, 328, 328, 334, 334, 350, 350, 386, 386, 424, 424, 433, 433, 691, 691, 694, 694, 694, 694, 698, 698, 858, 858, 859, 859, 1089, 1089, 1094, 1094, 1394, 1394, 1403, 1403, 1457, 1457, 1491, 1491], "q = (1/2, 1/2, 1/2)": [45, 56, 63, 67, 71, 74, 81, 84, 91, 97, 98, 98, 105, 110, 110, 113, 114, 119, 125, 126, 130, 131, 140, 150, 154, 159, 161, 165, 167, 171, 178, 178, 183, 186, 194, 195, 196, 201, 204, 207, 213, 216, 219, 226, 228, 230, 232, 234, 244, 244, 255, 261, 268, 271, 279, 288, 300, 302, 308, 310, 320, 322, 324, 333, 392, 396, 406, 408, 413, 414, 415, 418, 691, 691, 692, 694, 695, 696, 698, 698, 848, 857, 857, 860, 1088, 1090, 1093, 1095, 1369, 1385, 1404, 1430, 1468, 1491, 1495, 1502]}, "dispersion_cm-1": {"(ζ, 0, 0)": {"ζ = 0": [0, 0, 0, 12, 47, 52, 63, 79, 82, 88, 94, 94, 106, 109, 112, 122, 122, "…", 1457, 1466, 1477, 1508, 1528], "ζ = 1/2*": [49, 57, 58, 66, 75, 75, 79, 82, 86, 93, 99, 99, 102, 104, 104, "…", 1432, 1473, 1483, 1491, 1514], "ζ = 1": [32, 32, 68, 68, 73, 73, 77, 77, 90, 90, 94, 94, 101, 101, 102, 102, 110, 110, 123, 123, 144, 144, 149, 149, 154, 154, 160, 160, 164, 164, "…", 1093, 1093, 1394, 1394, 1403, 1403, 1457, 1457, 1491, 1491]}, "(0, ζ, 0)": {"ζ = 0": [0, 0, 0, 12, 47, 52, 64, 79, 82, 86, 94, 97, 106, 109, 112, 122, 122, "…", 1447, 1457, 1468, 1477, 1508], "ζ = 1/3*": [-18, 25, 35, 45, 52, 58, 69, 80, 81, 84, 93, 98, 105, 106, 110, "…", 1449, 1458, 1471, 1473, 1500], "ζ = 1/2*": [-14, 34, 45, 53, 62, 67, 76, 78, 80, 82, 94, 101, 102, 103, 104, "…", 1451, 1458, 1460, 1478, 1496], "ζ = 1": [29, 29, 63, 63, 72, 72, 78, 78, 90, 90, 91, 91, 99, 99, 107, 107, 112, 112, 119, 119, 140, 140, 144, 144, 157, 157, 160, 160, 168, 168, "…", 1094, 1094, 1377, 1377, 1414, 1414, 1458, 1458, 1491, 1491]}, "(0, 0, ζ)": {"ζ = 0": [0, 0, 0, 12, 47, 52, 63, 79, 82, 86, 94, 94, 106, 109, 117, 122, 122, "…", 1457, 1466, 1477, 1497, 1508], "ζ = 1/3*": [-8, 15, 21, 31, 45, 52, 64, 78, 80, 86, 92, 93, 108, 108, 115, "…", 1455, 1468, 1476, 1499, 1508], "ζ = 1/2*": [-3, 21, 26, 43, 46, 53, 64, 77, 78, 87, 91, 92, 108, 109, 114, "…", 1453, 1470, 1475, 1500, 1507], "ζ = 1": [22, 22, 36, 36, 60, 60, 74, 74, 79, 79, 88, 88, 109, 109, 115, 115, 120, 120, 126, 126, 148, 148, 150, 150, 155, 155, 162, 162, 171, 171, "…", 1095, 1095, 1377, 1377, 1450, 1450, 1473, 1473, 1505, 1505]}}, "density_of_states": {"bin_width_cm-1": 100, "percent_of_modes": [12, 26, 20, 11, 5, 0, 8, 0, 4, 0, 4, 0, 0, 2, 5, 1], "percent_imaginary": "<0.1"}, "mean_frequency_cm-1": null, "zero_point_energy_meV_per_atom": null, "vibrational_entropy_J_per_K_mol_atoms": null, "isochoric_heat_capacity_J_per_K_mol_atoms": null}, "ground_state": {"method": "r²SCAN", "program": "our DFT code", "energy_above_hull_meV_per_atom": 0, "magnetic_order": "ferromagnetic", "kind_of_order_is_decided_in_this_method": false}, "notes_on_the_results": {"notes": ["The force constants are from frozen waves at 5 distinct wavevectors, on a superlattice that is at least 13 Å across. One more wave was calculated, where the interpolation was imaginary.", "It isn't settled whether any mode is imaginary. The lowest calculated mode is 5i cm⁻¹ at q = (0, 2/5, 0). That mode's stiffness is within the calculation's noise of zero. It has 39% of its kinetic energy on F, 36% on Gd, 12% on O and 11% on K. F moves furthest.", "The sums over the modes don't count as values, since they need every mode to be real, which is in doubt. With every imaginary mode taken as a real one of the same size, the sums over the zone give a mean frequency of 415 cm⁻¹, a zero-point energy of 77.1 meV per atom, and at 298 K an entropy of 22.9 and a heat capacity of 18.4 J/(K·mol of atoms). The lowest gap in the spectrum runs from 434 to 690 cm⁻¹.", "The forces are those of its calculated ferromagnetic order at 0 K.", "The dispersion's lines are in the reciprocal axes of the conventional cell, and run from Γ up to the wave that doubles the primitive cell. A point with * is interpolated, which is least sure for the lowest branches, and can make a real mode imaginary. At ζ = 0 the longitudinal modes have their shift for that direction. A mode with * that lies below the lowest calculated one may be the interpolation's own error. Here the interpolation may well make the lowest modes too soft. Only the lowest and the highest modes are listed, and … stands for the rest.", "The remaining notes are on the crystal's structure and ground state.", "The magnetic order is undecided, since the lowest states are too close to rank with confidence.", "The gap depends on the order: in r²SCAN and on the same k-points, another state, with opposed spins and no net moment, has a gap that is 0.11 eV wider."]}, "run_times": {"this_property": ["Our DFT code, r²SCAN single point (32 atoms, 24 k-points, spin-polarised): 52 s on 4 vCPUs (AMD EPYC).", "Our DFT code, r²SCAN single point, 129 runs (spin-polarised): from 16 s (32 atoms, 24 k-points) to 7.9 min (160 atoms, 15 k-points) on 16 vCPUs (AMD EPYC), summing to 2.7 h.", "Our DFT code, PBEsol single point (32 atoms, 24 k-points, spin-polarised): 27 s on 4 vCPUs (AMD EPYC).", "Our DFT code, PBEsol single point (32 atoms, 96 k-points, spin-polarised): 26 s on 16 vCPUs (AMD EPYC).", "Our DFT code, PBEsol relaxation (32 atoms, 24 k-points, spin-polarised, 6 steps): 16 s on 16 vCPUs (AMD EPYC).", "Our DFT code, PBEsol single point with band energies, 2 runs (32 atoms, 96 k-points, spin-polarised): 23 s (bands at 19 k-points) and 31 s (bands at 55 k-points) on 16 vCPUs (AMD EPYC).", "Our DFT code, PBEsol DFPT permittivity and Born charges with their ground state (32 atoms, 24 k-points, further k-points of its own for the field's response, spin-polarised): 47 s on 16 vCPUs (AMD EPYC).", "phonopy, phonon spectrum and thermal properties from given force constants (32 atoms): 12 s on 4 vCPUs (AMD EPYC).", "phonopy, phonon density of states from given force constants (32 atoms): 5 s on 4 vCPUs (AMD EPYC).", "phonopy, phonon dispersion from given force constants (32 atoms): 3 s on 4 vCPUs (AMD EPYC).", "Together these used 44 vCPU-hours."]}}